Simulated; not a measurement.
{"material": "amorphous Ta₀.₉Sc₀.₁O₂.₀₆N₀.₂₃ on GaN", "family": "amorphous insulators on GaN and silicon carbide", "design": {"channel": "GaN", "host": "Ta", "guest": "Sc", "share": 0.1, "nitrogen": 0.1}, "what": "one periodic stack of amorphous Ta₀.₉Sc₀.₁O₂.₀₆N₀.₂₃ and GaN(0001), with two interfaces", "formula": "Ga120Sc3Ta29H18N128O74", "method": "Quenched from the melt with the learned potential PET-MAD, and partly relaxed in r²SCAN with the channel's inner planes held. The barriers use this stack's line-up, HSE06 edges for the channel, and dielectric-dependent PBE0 edges for the vibrating glass. The channel is two mirrored halves, whose backs are capped with hydrogen and face each other across a gap.", "check_against_measurements": {"summary": "Barriers for holes were compared with 18 photoemission values from three groups, mostly of simple oxides on GaN. A change of insulator within one group's values was 0.63 eV off, against 1.03 eV for predicting no change, but among the metal oxides alone it was hardly better than predicting no change. Barriers for electrons failed the same check (1.6 eV off, no better than no change), and oxynitrides, the interface's own dipole and the other properties are unchecked.", "properties": {"barrier for holes": {"bar": "missed, with an error in a change of 0.63 eV, where 0.5 was allowed and predicting no change gives 1.03", "least_change_taken_as_resolved": "0.65 eV"}}, "failed": {"barrier for electrons": "an error in a change of 1.63 eV, against a bar of 0.50 and 1.60 for predicting no change"}}, "known_limit": "Against 12 measured cases on GaN and SiC, ten of this method's conduction edges were within about 0.8 eV, as often high as low. MgO's was about 3 eV too low, and that of an oxide of Al and Ti 1.5 eV too high. So a change in the barrier for electrons between insulators was no better than predicting none.", "caveats": ["By our own rule, a cell is partly crystallised if its cations' strongest Bragg peak is over half a perfect crystal's. Glassy ones have 0.15 to 0.4 of it, and some lie between.", "The hybrid's gaps of these glasses can miss those of real films by about 2 eV either way. Silica's is 9.9 eV against a measured 8.9 (Afanas'ev and Stesmans, 2000), and MgO's barriers on GaN are 2.3 eV for holes and 0.1 for electrons, against a measured 1.2 and 2.8 (Supardan and colleagues, 2019)."], "against_photoemission": "This very pair wasn't compared. In the check's Ta₂O₅ on GaN, the insulator's conduction edge over the channel's valence edge is 0.78 eV above one group's measured value, and the barrier for holes is 0.44 eV above one group's measured value. Nitrogen moves the valence edge, and this design may miss by another amount.", "quench_ps": 13.8, "partly_crystallised": false, "strongest_bragg_peak_of_the_cations": 0.334, "barriers_ev": {"electrons": 1.236, "holes": 0.566}, "r2scan_gap_at_one_k_point_ev": 2.295, "largest_force_left_ev_angstrom": 0.094, "structure_from_learned_potential": {"lattice_angstrom": [[9.567, 5.524, 0.0], [-9.567, 5.524, 0.0], [0.0, 0.0, 46.772]], "sites_fractional": [["Ga", 0.0065, 0.5053, 0.5985], ["Ga", 0.1739, 0.8408, 0.5998], ["Ga", 0.0006, 0.0015, 0.6003], ["Ga", 0.1678, 0.3383, 0.5981], ["Ga", 0.3343, 0.6702, 0.5983], ["Ga", 0.3361, 0.1722, 0.6], ["Ga", 0.4994, 0.498, 0.5994], ["Ga", 0.6619, 0.8302, 0.6004], ["Ga", 0.5057, 0.0016, 0.5982], ["Ga", 0.668, 0.3328, 0.5983], ["Ga", 0.8309, 0.6675, 0.5991], ["Ga", 0.8366, 0.1704, 0.599], ["N", 0.1698, 0.674, 0.5852], ["N", 0.3401, 0.0072, 0.586], ["N", 0.1678, 0.1681, 0.586], ["N", 0.3361, 0.5036, 0.586], ["N", 0.5019, 0.8339, 0.5848], ["N", 0.5025, 0.3346, 0.5856], ["N", 0.6642, 0.6665, 0.5857], ["N", 0.8306, 0.9969, 0.587], ["N", 0.6705, 0.1684, 0.5853], ["N", 0.8361, 0.5026, 0.5869], ["N", 0.0015, 0.8345, 0.5874], ["N", 0.0016, 0.3383, 0.5847], ["Ga", 0.1673, 0.668, 0.5439], ["Ga", 0.3344, 0.0012, 0.5443], ["Ga", 0.1669, 0.1665, 0.5444], ["Ga", 0.334, 0.5006, 0.5442], ["Ga", 0.5007, 0.8333, 0.5438], ["Ga", 0.4999, 0.3332, 0.5441], ["Ga", 0.6659, 0.6668, 0.5443], ["Ga", 0.8326, 0.999, 0.5448], ["Ga", 0.6673, 0.1666, 0.5439], ["Ga", 0.8339, 0.5004, 0.5444], ["Ga", 0.0005, 0.8337, 0.5448], ["Ga", 0.0001, 0.3339, 0.5437], ["N", 0.0, 0.5, 0.5307], ["N", 0.1667, 0.8333, 0.5307], ["N", 0.0, 0.0, 0.5307], ["N", 0.1667, 0.3333, 0.5307], ["N", 0.3333, 0.6667, 0.5307], ["N", 0.3333, 0.1667, 0.5307], ["N", 0.5, 0.5, 0.5307], ["N", 0.6667, 0.8333, 0.5307], ["N", 0.5, 0.0, 0.5307], ["N", 0.6667, 0.3333, 0.5307], ["N", 0.8333, 0.6667, 0.5307], ["N", 0.8333, 0.1667, 0.5307], ["Ga", 0.0, 0.5, 0.4888], ["Ga", 0.1667, 0.8333, 0.4888], ["Ga", 0.0, 0.0, 0.4888], ["Ga", 0.1667, 0.3333, 0.4888], ["Ga", 0.3333, 0.6667, 0.4888], ["Ga", 0.3333, 0.1667, 0.4888], ["Ga", 0.5, 0.5, 0.4888], ["Ga", 0.6667, 0.8333, 0.4888], ["Ga", 0.5, 0.0, 0.4888], ["Ga", 0.6667, 0.3333, 0.4888], ["Ga", 0.8333, 0.6667, 0.4888], ["Ga", 0.8333, 0.1667, 0.4888], ["N", 0.1667, 0.6667, 0.4751], ["N", 0.3333, 1.0, 0.4751], ["N", 0.1667, 0.1667, 0.4751], ["N", 0.3333, 0.5, 0.4751], ["N", 0.5, 0.8333, 0.4751], ["N", 0.5, 0.3333, 0.4751], ["N", 0.6667, 0.6667, 0.4751], ["N", 0.8333, 1.0, 0.4751], ["N", 0.6667, 0.1667, 0.4751], ["N", 0.8333, 0.5, 0.4751], ["N", 0.0, 0.8333, 0.4751], ["N", 1.0, 0.3333, 0.4751], ["Ga", 0.1667, 0.6667, 0.4333], ["Ga", 0.3333, 1.0, 0.4333], ["Ga", 0.1667, 0.1667, 0.4333], ["Ga", 0.3333, 0.5, 0.4333], ["Ga", 0.5, 0.8333, 0.4333], ["Ga", 0.5, 0.3333, 0.4333], ["Ga", 0.6667, 0.6667, 0.4333], ["Ga", 0.8333, 1.0, 0.4333], ["Ga", 0.6667, 0.1667, 0.4333], ["Ga", 0.8333, 0.5, 0.4333], ["Ga", 0.0, 0.8333, 0.4333], ["Ga", 1.0, 0.3333, 0.4333], ["N", 0.0, 0.5, 0.4196], ["N", 0.1667, 0.8333, 0.4196], ["N", 0.0, 0.0, 0.4196], ["N", 0.1667, 0.3333, 0.4196], ["N", 0.3333, 0.6667, 0.4196], ["N", 0.3333, 0.1667, 0.4196], ["N", 0.5, 0.5, 0.4196], ["N", 0.6667, 0.8333, 0.4196], ["N", 0.5, 0.0, 0.4196], ["N", 0.6667, 0.3333, 0.4196], ["N", 0.8333, 0.6667, 0.4196], ["N", 0.8333, 0.1667, 0.4196], ["Ga", 0.0, 0.5, 0.3778], ["Ga", 0.1667, 0.8333, 0.3778], ["Ga", 0.0, 0.0, 0.3778], ["Ga", 0.1667, 0.3333, 0.3778], ["Ga", 0.3333, 0.6667, 0.3778], ["Ga", 0.3333, 0.1667, 0.3778], ["Ga", 0.5, 0.5, 0.3778], ["Ga", 0.6667, 0.8333, 0.3778], ["Ga", 0.5, 0.0, 0.3778], ["Ga", 0.6667, 0.3333, 0.3778], ["Ga", 0.8333, 0.6667, 0.3778], ["Ga", 0.8333, 0.1667, 0.3778], ["N", 0.1667, 0.6667, 0.3641], ["N", 0.3333, 1.0, 0.3641], ["N", 0.1667, 0.1667, 0.3641], ["N", 0.3333, 0.5, 0.3641], ["N", 0.5, 0.8333, 0.3641], ["N", 0.5, 0.3333, 0.3641], ["N", 0.6667, 0.6667, 0.3641], ["N", 0.8333, 1.0, 0.3641], ["N", 0.6667, 0.1667, 0.3641], ["N", 0.8333, 0.5, 0.3641], ["N", 0.0, 0.8333, 0.3641], ["N", 1.0, 0.3333, 0.3641], ["H", 0.3333, 1.0, 0.3423], ["H", 0.1667, 0.1667, 0.3423], ["H", 0.3333, 0.5, 0.3423], ["H", 0.5, 0.8333, 0.3423], ["H", 0.6667, 0.6667, 0.3423], ["H", 0.6667, 0.1667, 0.3423], ["H", 0.8333, 0.5, 0.3423], ["H", 0.0, 0.8333, 0.3423], ["H", 1.0, 0.3333, 0.3423], ["Ga", 0.9929, 0.4982, 1.0], ["Ga", 0.1627, 0.8292, 0.0004], ["Ga", 0.9954, 0.9969, 0.9999], ["Ga", 0.1632, 0.3287, 0.9998], ["Ga", 0.3233, 0.6578, 0.9984], ["Ga", 0.3297, 0.1609, 0.0026], ["Ga", 0.4937, 0.4933, 0.9998], ["Ga", 0.6617, 0.8291, 0.0017], ["Ga", 0.4953, 0.9927, 0.0003], ["Ga", 0.6624, 0.3285, 0.0021], ["Ga", 0.8275, 0.6632, 0.0006], ["Ga", 0.8345, 0.1614, 0.9986], ["N", 0.1608, 0.6616, 0.014], ["N", 0.3306, 0.9944, 0.0145], ["N", 0.1611, 0.162, 0.0143], ["N", 0.3277, 0.4961, 0.0133], ["N", 0.4917, 0.8243, 0.0135], ["N", 0.4968, 0.3291, 0.0148], ["N", 0.6599, 0.6597, 0.0139], ["N", 0.83, 0.9967, 0.0146], ["N", 0.6652, 0.1598, 0.0136], ["N", 0.827, 0.4975, 0.0144], ["N", 0.9965, 0.8306, 0.0134], ["N", 0.9971, 0.332, 0.0127], ["Ga", 0.1663, 0.6659, 0.0553], ["Ga", 0.3333, 0.9991, 0.0558], ["Ga", 0.1655, 0.1662, 0.0557], ["Ga", 0.3326, 0.5, 0.0551], ["Ga", 0.4984, 0.8318, 0.0553], ["Ga", 0.5, 0.3334, 0.056], ["Ga", 0.6657, 0.6653, 0.0555], ["Ga", 0.8334, 0.0003, 0.0557], ["Ga", 0.6669, 0.1652, 0.0553], ["Ga", 0.833, 0.5001, 0.0558], ["Ga", 0.9999, 0.8334, 0.0553], ["Ga", 0.9996, 0.3332, 0.0549], ["N", 0.0, 0.5, 0.0692], ["N", 0.1667, 0.8333, 0.0692], ["N", 0.0, 0.0, 0.0692], ["N", 0.1667, 0.3333, 0.0692], ["N", 0.3333, 0.6667, 0.0692], ["N", 0.3333, 0.1667, 0.0692], ["N", 0.5, 0.5, 0.0692], ["N", 0.6667, 0.8333, 0.0692], ["N", 0.5, 0.0, 0.0692], ["N", 0.6667, 0.3333, 0.0692], ["N", 0.8333, 0.6667, 0.0692], ["N", 0.8333, 0.1667, 0.0692], ["Ga", 0.0, 0.5, 0.1111], ["Ga", 0.1667, 0.8333, 0.1111], ["Ga", 0.0, 0.0, 0.1111], ["Ga", 0.1667, 0.3333, 0.1111], ["Ga", 0.3333, 0.6667, 0.1111], ["Ga", 0.3333, 0.1667, 0.1111], ["Ga", 0.5, 0.5, 0.1111], ["Ga", 0.6667, 0.8333, 0.1111], ["Ga", 0.5, 0.0, 0.1111], ["Ga", 0.6667, 0.3333, 0.1111], ["Ga", 0.8333, 0.6667, 0.1111], ["Ga", 0.8333, 0.1667, 0.1111], ["N", 0.1667, 0.6667, 0.1247], ["N", 0.3333, 1.0, 0.1247], ["N", 0.1667, 0.1667, 0.1247], ["N", 0.3333, 0.5, 0.1247], ["N", 0.5, 0.8333, 0.1247], ["N", 0.5, 0.3333, 0.1247], ["N", 0.6667, 0.6667, 0.1247], ["N", 0.8333, 1.0, 0.1247], ["N", 0.6667, 0.1667, 0.1247], ["N", 0.8333, 0.5, 0.1247], ["N", 0.0, 0.8333, 0.1247], ["N", 1.0, 0.3333, 0.1247], ["Ga", 0.1667, 0.6667, 0.1666], ["Ga", 0.3333, 1.0, 0.1666], ["Ga", 0.1667, 0.1667, 0.1666], ["Ga", 0.3333, 0.5, 0.1666], ["Ga", 0.5, 0.8333, 0.1666], ["Ga", 0.5, 0.3333, 0.1666], ["Ga", 0.6667, 0.6667, 0.1666], ["Ga", 0.8333, 1.0, 0.1666], ["Ga", 0.6667, 0.1667, 0.1666], ["Ga", 0.8333, 0.5, 0.1666], ["Ga", 0.0, 0.8333, 0.1666], ["Ga", 1.0, 0.3333, 0.1666], ["N", 0.0, 0.5, 0.1803], ["N", 0.1667, 0.8333, 0.1803], ["N", 0.0, 0.0, 0.1803], ["N", 0.1667, 0.3333, 0.1803], ["N", 0.3333, 0.6667, 0.1803], ["N", 0.3333, 0.1667, 0.1803], ["N", 0.5, 0.5, 0.1803], ["N", 0.6667, 0.8333, 0.1803], ["N", 0.5, 0.0, 0.1803], ["N", 0.6667, 0.3333, 0.1803], ["N", 0.8333, 0.6667, 0.1803], ["N", 0.8333, 0.1667, 0.1803], ["Ga", 0.0, 0.5, 0.2221], ["Ga", 0.1667, 0.8333, 0.2221], ["Ga", 0.0, 0.0, 0.2221], ["Ga", 0.1667, 0.3333, 0.2221], ["Ga", 0.3333, 0.6667, 0.2221], ["Ga", 0.3333, 0.1667, 0.2221], ["Ga", 0.5, 0.5, 0.2221], ["Ga", 0.6667, 0.8333, 0.2221], ["Ga", 0.5, 0.0, 0.2221], ["Ga", 0.6667, 0.3333, 0.2221], ["Ga", 0.8333, 0.6667, 0.2221], ["Ga", 0.8333, 0.1667, 0.2221], ["N", 0.1667, 0.6667, 0.2358], ["N", 0.3333, 1.0, 0.2358], ["N", 0.1667, 0.1667, 0.2358], ["N", 0.3333, 0.5, 0.2358], ["N", 0.5, 0.8333, 0.2358], ["N", 0.5, 0.3333, 0.2358], ["N", 0.6667, 0.6667, 0.2358], ["N", 0.8333, 1.0, 0.2358], ["N", 0.6667, 0.1667, 0.2358], ["N", 0.8333, 0.5, 0.2358], ["N", 0.0, 0.8333, 0.2358], ["N", 1.0, 0.3333, 0.2358], ["H", 0.3333, 1.0, 0.2576], ["H", 0.1667, 0.1667, 0.2576], ["H", 0.3333, 0.5, 0.2576], ["H", 0.5, 0.8333, 0.2576], ["H", 0.6667, 0.6667, 0.2576], ["H", 0.6667, 0.1667, 0.2576], ["H", 0.8333, 0.5, 0.2576], ["H", 0.0, 0.8333, 0.2576], ["H", 1.0, 0.3333, 0.2576], ["Ta", 0.2069, 0.1628, 0.7215], ["O", 0.7876, 0.6638, 0.6376], ["O", 0.8915, 0.4338, 0.7383], ["O", 0.2124, 0.8926, 0.638], ["O", 0.1613, 0.6594, 0.8148], ["Ta", 0.9275, 0.0338, 0.762], ["Ta", 0.817, 0.8359, 0.9384], ["O", 0.3148, 0.1563, 0.9638], ["O", 0.0006, 0.0088, 0.7252], ["O", 0.4793, 0.0453, 0.8028], ["O", 0.6603, 0.3037, 0.963], ["O", 0.5954, 0.8605, 0.6946], ["Ta", 0.3307, 0.837, 0.9405], ["O", 0.4516, 0.6309, 0.8542], ["O", 0.4002, 0.9417, 0.6838], ["O", 0.7991, 0.4796, 0.9084], ["Ta", 0.0239, 0.1846, 0.6568], ["O", 0.2387, 0.8124, 0.7668], ["O", 0.1926, 0.4672, 0.7506], ["O", 0.4383, 0.674, 0.7386], ["O", 0.3422, 0.2183, 0.813], ["O", 0.5152, 0.9932, 0.7423], ["O", 0.4546, 0.5603, 0.6838], ["O", 0.1758, 0.8232, 0.9612], ["O", 0.1018, 0.6467, 0.9142], ["Ta", 0.6852, 0.3401, 0.6757], ["O", 0.8004, 0.7743, 0.69], ["O", 0.4562, 0.4528, 0.9619], ["O", 0.3493, 0.8397, 0.8478], ["N", 0.6921, 0.2049, 0.7036], ["O", 0.8769, 0.1886, 0.6369], ["Ta", 0.334, 0.2949, 0.9396], ["Ta", 0.5218, 0.6005, 0.8879], ["Ta", 0.0889, 0.5771, 0.6747], ["O", 0.144, 0.2136, 0.7556], ["Ta", 0.811, 0.4206, 0.7755], ["O", 0.1852, 0.9155, 0.8116], ["Ta", 0.287, 0.6097, 0.8313], ["O", 0.2145, 0.4322, 0.8114], ["N", 0.499, 0.9845, 0.9585], ["Sc", 0.1384, 0.0704, 0.8153], ["N", 0.2068, 0.2407, 0.682], ["Sc", 0.0495, 0.7814, 0.7799], ["O", 0.0844, 0.8055, 0.8686], ["O", 0.0064, 0.0237, 0.6398], ["Sc", 0.2092, 0.5304, 0.9174], ["O", 0.6625, 0.7381, 0.9108], ["O", 0.6812, 0.8236, 0.9633], ["Ta", 0.3015, 0.5237, 0.7163], ["Ta", 0.3069, 0.0279, 0.6661], ["Ta", 0.574, 0.8631, 0.7342], ["N", 0.1698, 0.992, 0.6936], ["Ta", 0.0071, 0.1774, 0.9316], ["O", 0.9245, 0.1628, 0.6916], ["Ta", 0.0882, 0.3403, 0.7814], ["O", 0.0349, 0.7075, 0.6834], ["O", 0.8722, 0.5994, 0.7839], ["N", 0.4684, 0.224, 0.6886], ["O", 0.3529, 0.378, 0.7202], ["O", 0.3032, 0.9246, 0.9077], ["Ta", 0.6137, 0.3282, 0.8916], ["O", 0.4147, 0.7428, 0.8038], ["Ta", 0.401, 0.3566, 0.6736], ["O", 0.9408, 0.7825, 0.9153], ["Ta", 0.3221, 0.8547, 0.8021], ["O", 0.1706, 0.1813, 0.9163], ["Ta", 0.9331, 0.6104, 0.9322], ["O", 0.9843, 0.7613, 0.738], ["O", 0.035, 0.3328, 0.9123], ["O", 0.3405, 0.6995, 0.6371], ["O", 0.6681, 0.3092, 0.6375], ["O", 0.9949, 0.9332, 0.7825], ["Ta", 0.8913, 0.2903, 0.714], ["O", 0.285, 0.6671, 0.6899], ["N", 0.8387, 0.161, 0.9572], ["O", 0.1646, 0.3434, 0.637], ["O", 0.9607, 0.5138, 0.9618], ["O", 0.9005, 0.9942, 0.909], ["N", 0.7352, 0.9099, 0.7545], ["O", 0.0534, 0.5426, 0.6369], ["O", 0.6264, 0.3021, 0.7524], ["O", 0.9491, 0.3845, 0.7914], ["O", 0.8882, 0.428, 0.6814], ["Ta", 0.6696, 0.1577, 0.9459], ["O", 0.5327, 0.983, 0.6368], ["Ta", 0.9861, 0.8313, 0.704], ["O", 0.6499, 0.4882, 0.6834], ["O", 0.1942, 0.5821, 0.869], ["Ta", 0.6588, 0.6576, 0.6634], ["O", 0.672, 0.3501, 0.8053], ["O", 0.297, 0.6552, 0.9586], ["O", 0.3488, 0.1897, 0.6402], ["O", 0.0982, 0.4313, 0.6992], ["O", 0.3628, 0.7371, 0.9078], ["Ta", 0.5025, 0.2093, 0.8201], ["Ta", 0.5215, 0.1588, 0.7282], ["O", 0.1616, 0.3069, 0.9599], ["O", 0.915, 0.2099, 0.7485], ["O", 0.8333, 0.6813, 0.9604], ["Ta", 0.232, 0.7768, 0.8793], ["O", 0.4619, 0.2743, 0.9151], ["O", 0.9956, 0.1542, 0.7979], ["O", 0.3631, 0.4761, 0.9093], ["O", 0.5026, 0.4783, 0.639], ["O", 0.3375, 0.1245, 0.7395], ["N", 0.5454, 0.2223, 0.8587], ["O", 0.5944, 0.4894, 0.878], ["Ta", 0.4666, 0.834, 0.6622], ["O", 0.6184, 0.7863, 0.6413], ["Ta", 0.9744, 0.896, 0.8775], ["O", 0.8213, 0.7956, 0.8584], ["O", 0.6721, 0.1969, 0.9076], ["O", 0.9696, 0.9937, 0.9605], ["O", 0.0789, 0.0522, 0.8542]]}, "structure_after_r2scan": {"lattice_angstrom": [[9.567, 5.524, 0.0], [-9.567, 5.524, 0.0], [0.0, 0.0, 46.772]], "sites_fractional": [["Ga", 0.0058, 0.5052, 0.5974], ["Ga", 0.1763, 0.8425, 0.6002], ["Ga", 0.0038, 0.0021, 0.6006], ["Ga", 0.1693, 0.3397, 0.598], ["Ga", 0.3318, 0.6695, 0.6008], ["Ga", 0.3396, 0.1727, 0.5997], ["Ga", 0.5036, 0.4999, 0.5996], ["Ga", 0.6637, 0.8297, 0.601], ["Ga", 0.5044, 0.0003, 0.599], ["Ga", 0.671, 0.3335, 0.5984], ["Ga", 0.8337, 0.6693, 0.5987], ["Ga", 0.8399, 0.1699, 0.6001], ["N", 0.1726, 0.6757, 0.5853], ["N", 0.3416, 0.0078, 0.5855], ["N", 0.1709, 0.1702, 0.5862], ["N", 0.3388, 0.5064, 0.5867], ["N", 0.5007, 0.8319, 0.5863], ["N", 0.5059, 0.3362, 0.5854], ["N", 0.6664, 0.668, 0.5856], ["N", 0.8327, 0.9963, 0.5873], ["N", 0.6717, 0.1662, 0.5861], ["N", 0.8365, 0.5039, 0.5861], ["N", 0.005, 0.8362, 0.5872], ["N", 0.002, 0.3372, 0.5846], ["Ga", 0.1684, 0.6687, 0.5441], ["Ga", 0.3346, 0.0012, 0.5443], ["Ga", 0.1673, 0.1669, 0.5445], ["Ga", 0.3345, 0.5016, 0.5446], ["Ga", 0.5001, 0.8327, 0.5446], ["Ga", 0.5005, 0.3335, 0.5441], ["Ga", 0.6662, 0.6671, 0.5443], ["Ga", 0.8328, 0.999, 0.5451], ["Ga", 0.6674, 0.1661, 0.5444], ["Ga", 0.8337, 0.5007, 0.5442], ["Ga", 0.0012, 0.8341, 0.5448], ["Ga", 0.9998, 0.3333, 0.5437], ["N", 0.0, 0.5, 0.5307], ["N", 0.1667, 0.8333, 0.5307], ["N", 0.0, 0.0, 0.5307], ["N", 0.1667, 0.3333, 0.5307], ["N", 0.3333, 0.6667, 0.5307], ["N", 0.3333, 0.1667, 0.5307], ["N", 0.5, 0.5, 0.5307], ["N", 0.6667, 0.8333, 0.5307], ["N", 0.5, 0.0, 0.5307], ["N", 0.6667, 0.3333, 0.5307], ["N", 0.8333, 0.6667, 0.5307], ["N", 0.8333, 0.1667, 0.5307], ["Ga", 0.0, 0.5, 0.4888], ["Ga", 0.1667, 0.8333, 0.4888], ["Ga", 0.0, 0.0, 0.4888], ["Ga", 0.1667, 0.3333, 0.4888], ["Ga", 0.3333, 0.6667, 0.4888], ["Ga", 0.3333, 0.1667, 0.4888], ["Ga", 0.5, 0.5, 0.4888], ["Ga", 0.6667, 0.8333, 0.4888], ["Ga", 0.5, 0.0, 0.4888], ["Ga", 0.6667, 0.3333, 0.4888], ["Ga", 0.8333, 0.6667, 0.4888], ["Ga", 0.8333, 0.1667, 0.4888], ["N", 0.1667, 0.6667, 0.4751], ["N", 0.3333, 1.0, 0.4751], ["N", 0.1667, 0.1667, 0.4751], ["N", 0.3333, 0.5, 0.4751], ["N", 0.5, 0.8333, 0.4751], ["N", 0.5, 0.3333, 0.4751], ["N", 0.6667, 0.6667, 0.4751], ["N", 0.8333, 1.0, 0.4751], ["N", 0.6667, 0.1667, 0.4751], ["N", 0.8333, 0.5, 0.4751], ["N", 0.0, 0.8333, 0.4751], ["N", 1.0, 0.3333, 0.4751], ["Ga", 0.1667, 0.6667, 0.4333], ["Ga", 0.3333, 1.0, 0.4333], ["Ga", 0.1667, 0.1667, 0.4333], ["Ga", 0.3333, 0.5, 0.4333], ["Ga", 0.5, 0.8333, 0.4333], ["Ga", 0.5, 0.3333, 0.4333], ["Ga", 0.6667, 0.6667, 0.4333], ["Ga", 0.8333, 1.0, 0.4333], ["Ga", 0.6667, 0.1667, 0.4333], ["Ga", 0.8333, 0.5, 0.4333], ["Ga", 0.0, 0.8333, 0.4333], ["Ga", 1.0, 0.3333, 0.4333], ["N", 0.0, 0.5, 0.4196], ["N", 0.1667, 0.8333, 0.4196], ["N", 0.0, 0.0, 0.4196], ["N", 0.1667, 0.3333, 0.4196], ["N", 0.3333, 0.6667, 0.4196], ["N", 0.3333, 0.1667, 0.4196], ["N", 0.5, 0.5, 0.4196], ["N", 0.6667, 0.8333, 0.4196], ["N", 0.5, 0.0, 0.4196], ["N", 0.6667, 0.3333, 0.4196], ["N", 0.8333, 0.6667, 0.4196], ["N", 0.8333, 0.1667, 0.4196], ["Ga", 0.0, 0.5, 0.3778], ["Ga", 0.1667, 0.8333, 0.3778], ["Ga", 0.0, 0.0, 0.3778], ["Ga", 0.1667, 0.3333, 0.3778], ["Ga", 0.3333, 0.6667, 0.3778], ["Ga", 0.3333, 0.1667, 0.3778], ["Ga", 0.5, 0.5, 0.3778], ["Ga", 0.6667, 0.8333, 0.3778], ["Ga", 0.5, 0.0, 0.3778], ["Ga", 0.6667, 0.3333, 0.3778], ["Ga", 0.8333, 0.6667, 0.3778], ["Ga", 0.8333, 0.1667, 0.3778], ["N", 0.1667, 0.6667, 0.3641], ["N", 0.3333, 1.0, 0.3641], ["N", 0.1667, 0.1667, 0.3641], ["N", 0.3333, 0.5, 0.3641], ["N", 0.5, 0.8333, 0.3641], ["N", 0.5, 0.3333, 0.3641], ["N", 0.6667, 0.6667, 0.3641], ["N", 0.8333, 1.0, 0.3641], ["N", 0.6667, 0.1667, 0.3641], ["N", 0.8333, 0.5, 0.3641], ["N", 0.0, 0.8333, 0.3641], ["N", 1.0, 0.3333, 0.3641], ["H", 0.3333, 1.0, 0.3423], ["H", 0.1667, 0.1667, 0.3423], ["H", 0.3333, 0.5, 0.3423], ["H", 0.5, 0.8333, 0.3423], ["H", 0.6667, 0.6667, 0.3423], ["H", 0.6667, 0.1667, 0.3423], ["H", 0.8333, 0.5, 0.3423], ["H", 0.0, 0.8333, 0.3423], ["H", 1.0, 0.3333, 0.3423], ["Ga", 0.9943, 0.5005, 1.0], ["Ga", 0.1658, 0.832, 1.0], ["Ga", 0.9955, 0.9993, 0.9997], ["Ga", 0.1638, 0.3315, 0.9994], ["Ga", 0.3263, 0.6607, 0.0], ["Ga", 0.33, 0.163, 0.0024], ["Ga", 0.4944, 0.4937, 0.9997], ["Ga", 0.6637, 0.8305, 0.0022], ["Ga", 0.4972, 0.9948, 0.0], ["Ga", 0.6626, 0.3301, 0.0023], ["Ga", 0.8287, 0.6654, 0.0001], ["Ga", 0.8332, 0.1628, 0.9983], ["N", 0.1621, 0.6641, 0.0141], ["N", 0.3321, 0.9965, 0.0142], ["N", 0.1611, 0.1647, 0.014], ["N", 0.329, 0.4969, 0.0135], ["N", 0.4943, 0.8272, 0.0138], ["N", 0.497, 0.3301, 0.0149], ["N", 0.6613, 0.6603, 0.0139], ["N", 0.831, 0.9991, 0.0146], ["N", 0.6655, 0.1616, 0.0138], ["N", 0.8285, 0.4997, 0.0141], ["N", 0.9986, 0.8329, 0.0128], ["N", 0.9973, 0.3337, 0.0125], ["Ga", 0.1662, 0.6664, 0.0554], ["Ga", 0.3334, 0.9993, 0.0556], ["Ga", 0.1653, 0.1666, 0.0555], ["Ga", 0.3327, 0.4996, 0.0552], ["Ga", 0.4989, 0.8325, 0.0555], ["Ga", 0.4998, 0.3334, 0.056], ["Ga", 0.6659, 0.6651, 0.0555], ["Ga", 0.8336, 0.0008, 0.0557], ["Ga", 0.6669, 0.1653, 0.0553], ["Ga", 0.8331, 0.5004, 0.0557], ["Ga", 0.0002, 0.8338, 0.055], ["Ga", 0.9996, 0.3333, 0.0548], ["N", 0.0, 0.5, 0.0692], ["N", 0.1667, 0.8333, 0.0692], ["N", 0.0, 0.0, 0.0692], ["N", 0.1667, 0.3333, 0.0692], ["N", 0.3333, 0.6667, 0.0692], ["N", 0.3333, 0.1667, 0.0692], ["N", 0.5, 0.5, 0.0692], ["N", 0.6667, 0.8333, 0.0692], ["N", 0.5, 0.0, 0.0692], ["N", 0.6667, 0.3333, 0.0692], ["N", 0.8333, 0.6667, 0.0692], ["N", 0.8333, 0.1667, 0.0692], ["Ga", 0.0, 0.5, 0.1111], ["Ga", 0.1667, 0.8333, 0.1111], ["Ga", 0.0, 0.0, 0.1111], ["Ga", 0.1667, 0.3333, 0.1111], ["Ga", 0.3333, 0.6667, 0.1111], ["Ga", 0.3333, 0.1667, 0.1111], ["Ga", 0.5, 0.5, 0.1111], ["Ga", 0.6667, 0.8333, 0.1111], ["Ga", 0.5, 0.0, 0.1111], ["Ga", 0.6667, 0.3333, 0.1111], ["Ga", 0.8333, 0.6667, 0.1111], ["Ga", 0.8333, 0.1667, 0.1111], ["N", 0.1667, 0.6667, 0.1247], ["N", 0.3333, 1.0, 0.1247], ["N", 0.1667, 0.1667, 0.1247], ["N", 0.3333, 0.5, 0.1247], ["N", 0.5, 0.8333, 0.1247], ["N", 0.5, 0.3333, 0.1247], ["N", 0.6667, 0.6667, 0.1247], ["N", 0.8333, 1.0, 0.1247], ["N", 0.6667, 0.1667, 0.1247], ["N", 0.8333, 0.5, 0.1247], ["N", 0.0, 0.8333, 0.1247], ["N", 1.0, 0.3333, 0.1247], ["Ga", 0.1667, 0.6667, 0.1666], ["Ga", 0.3333, 1.0, 0.1666], ["Ga", 0.1667, 0.1667, 0.1666], ["Ga", 0.3333, 0.5, 0.1666], ["Ga", 0.5, 0.8333, 0.1666], ["Ga", 0.5, 0.3333, 0.1666], ["Ga", 0.6667, 0.6667, 0.1666], ["Ga", 0.8333, 1.0, 0.1666], ["Ga", 0.6667, 0.1667, 0.1666], ["Ga", 0.8333, 0.5, 0.1666], ["Ga", 0.0, 0.8333, 0.1666], ["Ga", 1.0, 0.3333, 0.1666], ["N", 0.0, 0.5, 0.1803], ["N", 0.1667, 0.8333, 0.1803], ["N", 0.0, 0.0, 0.1803], ["N", 0.1667, 0.3333, 0.1803], ["N", 0.3333, 0.6667, 0.1803], ["N", 0.3333, 0.1667, 0.1803], ["N", 0.5, 0.5, 0.1803], ["N", 0.6667, 0.8333, 0.1803], ["N", 0.5, 0.0, 0.1803], ["N", 0.6667, 0.3333, 0.1803], ["N", 0.8333, 0.6667, 0.1803], ["N", 0.8333, 0.1667, 0.1803], ["Ga", 0.0, 0.5, 0.2221], ["Ga", 0.1667, 0.8333, 0.2221], ["Ga", 0.0, 0.0, 0.2221], ["Ga", 0.1667, 0.3333, 0.2221], ["Ga", 0.3333, 0.6667, 0.2221], ["Ga", 0.3333, 0.1667, 0.2221], ["Ga", 0.5, 0.5, 0.2221], ["Ga", 0.6667, 0.8333, 0.2221], ["Ga", 0.5, 0.0, 0.2221], ["Ga", 0.6667, 0.3333, 0.2221], ["Ga", 0.8333, 0.6667, 0.2221], ["Ga", 0.8333, 0.1667, 0.2221], ["N", 0.1667, 0.6667, 0.2358], ["N", 0.3333, 1.0, 0.2358], ["N", 0.1667, 0.1667, 0.2358], ["N", 0.3333, 0.5, 0.2358], ["N", 0.5, 0.8333, 0.2358], ["N", 0.5, 0.3333, 0.2358], ["N", 0.6667, 0.6667, 0.2358], ["N", 0.8333, 1.0, 0.2358], ["N", 0.6667, 0.1667, 0.2358], ["N", 0.8333, 0.5, 0.2358], ["N", 0.0, 0.8333, 0.2358], ["N", 1.0, 0.3333, 0.2358], ["H", 0.3333, 1.0, 0.2576], ["H", 0.1667, 0.1667, 0.2576], ["H", 0.3333, 0.5, 0.2576], ["H", 0.5, 0.8333, 0.2576], ["H", 0.6667, 0.6667, 0.2576], ["H", 0.6667, 0.1667, 0.2576], ["H", 0.8333, 0.5, 0.2576], ["H", 0.0, 0.8333, 0.2576], ["H", 1.0, 0.3333, 0.2576], ["Ta", 0.2414, 0.1721, 0.7199], ["O", 0.8023, 0.6826, 0.6369], ["O", 0.9219, 0.4455, 0.7379], ["O", 0.2276, 0.8964, 0.6379], ["O", 0.185, 0.685, 0.808], ["Ta", 0.9651, 0.0393, 0.76], ["Ta", 0.8163, 0.8396, 0.9377], ["O", 0.3112, 0.1595, 0.964], ["O", 0.0378, 0.012, 0.7235], ["O", 0.5248, 0.085, 0.8057], ["O", 0.6595, 0.3071, 0.9633], ["O", 0.6233, 0.8609, 0.6943], ["Ta", 0.338, 0.834, 0.9402], ["O", 0.4443, 0.6325, 0.8553], ["O", 0.437, 0.9532, 0.6885], ["O", 0.8137, 0.4997, 0.9088], ["Ta", 0.0426, 0.1881, 0.6568], ["O", 0.3016, 0.8624, 0.7665], ["O", 0.2133, 0.4727, 0.7492], ["O", 0.4732, 0.6777, 0.74], ["O", 0.3612, 0.2402, 0.812], ["O", 0.5661, 0.0117, 0.7436], ["O", 0.486, 0.5713, 0.684], ["O", 0.1847, 0.8266, 0.9605], ["O", 0.1197, 0.6559, 0.9147], ["Ta", 0.7216, 0.3572, 0.675], ["O", 0.8387, 0.783, 0.6902], ["O", 0.4598, 0.4528, 0.9619], ["O", 0.3621, 0.8484, 0.8474], ["N", 0.7272, 0.2195, 0.7021], ["O", 0.8858, 0.1782, 0.6376], ["Ta", 0.3368, 0.2975, 0.9384], ["Ta", 0.4954, 0.6198, 0.8923], ["Ta", 0.1341, 0.5884, 0.6698], ["O", 0.1703, 0.2195, 0.7532], ["Ta", 0.8363, 0.4369, 0.7744], ["O", 0.2234, 0.9379, 0.8121], ["Ta", 0.2963, 0.6257, 0.8281], ["O", 0.2283, 0.4482, 0.809], ["N", 0.5012, 0.985, 0.9584], ["Sc", 0.1628, 0.0824, 0.8151], ["N", 0.2376, 0.2529, 0.6803], ["Sc", 0.1004, 0.7938, 0.7802], ["O", 0.0991, 0.8189, 0.8695], ["O", 0.0242, 0.0265, 0.6399], ["Sc", 0.2, 0.5158, 0.9258], ["O", 0.6621, 0.7567, 0.9109], ["O", 0.6853, 0.8256, 0.964], ["Ta", 0.3346, 0.5331, 0.7172], ["Ta", 0.3478, 0.0334, 0.6639], ["Ta", 0.6065, 0.8691, 0.7346], ["N", 0.2103, 0.0046, 0.6913], ["Ta", 0.0031, 0.1792, 0.9316], ["O", 0.9558, 0.1725, 0.6923], ["Ta", 0.1016, 0.3447, 0.7796], ["O", 0.0846, 0.7172, 0.682], ["O", 0.9109, 0.6187, 0.7808], ["N", 0.503, 0.2352, 0.687], ["O", 0.3843, 0.3866, 0.7197], ["O", 0.3307, 0.9219, 0.9064], ["Ta", 0.6229, 0.3605, 0.8928], ["O", 0.4456, 0.768, 0.8045], ["Ta", 0.4312, 0.364, 0.6725], ["O", 0.9541, 0.7986, 0.9158], ["Ta", 0.3729, 0.8953, 0.8028], ["O", 0.1657, 0.1776, 0.9176], ["Ta", 0.9499, 0.6281, 0.9323], ["O", 0.0443, 0.7796, 0.7366], ["O", 0.0304, 0.3341, 0.9122], ["O", 0.322, 0.6878, 0.6414], ["O", 0.6996, 0.3229, 0.6369], ["O", 0.0273, 0.9391, 0.7814], ["Ta", 0.9256, 0.3085, 0.713], ["O", 0.3289, 0.6851, 0.6923], ["N", 0.8354, 0.1652, 0.957], ["O", 0.169, 0.3531, 0.6368], ["O", 0.9735, 0.5245, 0.9614], ["O", 0.9006, 0.0012, 0.9085], ["N", 0.7716, 0.914, 0.7523], ["O", 0.0481, 0.5368, 0.635], ["O", 0.6559, 0.3087, 0.7504], ["O", 0.9606, 0.3847, 0.7915], ["O", 0.9226, 0.4445, 0.6811], ["Ta", 0.6678, 0.1645, 0.9447], ["O", 0.5062, 0.9773, 0.6386], ["Ta", 0.0317, 0.8397, 0.7025], ["O", 0.6802, 0.5037, 0.6824], ["O", 0.1847, 0.5914, 0.8625], ["Ta", 0.686, 0.6741, 0.6658], ["O", 0.6897, 0.3923, 0.8021], ["O", 0.303, 0.6567, 0.9604], ["O", 0.3742, 0.1924, 0.6391], ["O", 0.1353, 0.4478, 0.6965], ["O", 0.371, 0.7134, 0.9075], ["Ta", 0.53, 0.2491, 0.8189], ["Ta", 0.5535, 0.1629, 0.7266], ["O", 0.1608, 0.3242, 0.959], ["O", 0.943, 0.2194, 0.7476], ["O", 0.8388, 0.6876, 0.9599], ["Ta", 0.2366, 0.7755, 0.8776], ["O", 0.4583, 0.2703, 0.9145], ["O", 0.0268, 0.1615, 0.7962], ["O", 0.3445, 0.4651, 0.9122], ["O", 0.5203, 0.4847, 0.6386], ["O", 0.3723, 0.1369, 0.7383], ["N", 0.5787, 0.2782, 0.8574], ["O", 0.5816, 0.5102, 0.8863], ["Ta", 0.4795, 0.8308, 0.6655], ["O", 0.6202, 0.7912, 0.6417], ["Ta", 0.9908, 0.9158, 0.8779], ["O", 0.8438, 0.8163, 0.8577], ["O", 0.6727, 0.214, 0.9074], ["O", 0.9677, 0.0005, 0.9603], ["O", 0.1021, 0.0681, 0.8544]]}, "definitions": "The barrier for holes is the channel's valence edge less the insulator's, and that for electrons is the insulator's conduction edge less the channel's. By our own rule, the glass's valence edge passes over one filled level for every 20 anions, which in oxides usually puts it 0.2 to 0.7 eV under the highest, and with nitrogen can put it further. Its conduction edge passes over up to as many empty levels that are spread over fewer than ten atoms.", "run_times": ["r²SCAN and HSE06 on the channel's crystal (4 atoms): 11 s on 16 vCPUs (Intel Xeon).", "melt, quench and vibrations of the glass with PET-MAD, 6 runs (99 atoms): 1,465 to 2,096 s each on 4 vCPUs (AMD EPYC, Intel Xeon).", "r²SCAN relaxation of the glass in the DFT code, 6 runs (99 atoms): 204 to 441 s each on 16 vCPUs (AMD EPYC, Intel Xeon).", "levels of the glass in the DFT code, once with HSE06 and twice with dielectric-dependent PBE0, 6 runs (99 atoms): 204 to 468 s each on 16 vCPUs (AMD EPYC, Intel Xeon).", "melt and quench of the insulator on the channel with PET-MAD, 10 runs (282 atoms): 781 to 1,865 s each on 16 vCPUs (AMD EPYC, Intel Xeon).", "r²SCAN relaxation of the stack in the DFT code, 10 runs (372 atoms): 482 to 1,042 s each on 16 vCPUs (AMD EPYC, Intel Xeon)."]}